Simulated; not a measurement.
{"formula": "Sr3HfTi2O9", "space_group": "P-3m1", "property": "relaxed structure and formation energy", "method": {"name": "r²SCAN", "program": "dft", "known_error": "On oxides and halides in our tests, it missed measured formation enthalpies by 0.07 eV per atom and volumes by 1% on average. Its competing phases and elements may have used one too. Put on one zero, their energies agreed within 0.13 meV per atom in nine of ten, but about one magnetic run in fifty ended in another state."}, "notes": ["A learned potential took the relaxation's first steps, and DFT finished it. No distortion of lower symmetry was looked for, except any that an order of spins or orbitals brings, so the crystal may be unstable against one.", "The values with spin–orbit coupling rest on a further run, with no atom moved. All the others leave it out.", "The hull is built from a list of measured and predicted phases of these elements, in the same method. Most of those were relaxed by a learned potential and then loosely by DFT, which in a few left the potential's cell as it was.", "In our tests the cohesive energies of 22 transition metals missed by 0.4 eV per atom on average, and a compound carries its elements' errors in proportion.", "A label such as Sr1 counts that element's sites, in the structure's order.", "The formation energy is relative to fcc Sr (ferromagnetic in r²SCAN, unlike the real metal; the moments lower that metal by about 8 meV per Sr atom), hcp Hf, ω-Ti (lower in r²SCAN than its usual form) and O₂ molecules.", "Our list of phases has no other structure of this formula, so none was compared.", "The gap in r²SCAN is typically 20 to 30% too narrow, by our tests."], "values": {"formation_energy_eV_per_atom": -3.501, "energy_above_hull_meV_per_atom": 18, "cohesive_energy_eV_per_atom": 6.61, "band_gap_eV": 2.69, "gap_is_direct": false, "least_direct_gap_eV": 2.89, "density_g_per_cm3": 6.0, "volume_Å3_per_atom": 12.58, "magnetic_order": "none", "formation_energy_with_spin_orbit_eV_per_atom": -3.501, "band_gap_with_spin_orbit_eV": 2.67, "least_direct_gap_with_spin_orbit_eV": 2.89, "dimensions_of_bonding": 3, "is_polar": false, "nearest_neighbours_Å": {"Ti–O": 1.94, "Hf–O": 2.05, "Sr–O": 2.76}, "neighbours": {"Sr1": "12 O (6 at 2.80 and 6 at 2.81 Å) [SrO₁₂ cuboctahedron]", "Sr2": "12 O (3 at 2.76, 6 at 2.81 and 3 at 2.88 Å) [SrO₁₂ cuboctahedron]", "Hf": "6 O at 2.05 Å [HfO₆ octahedron]", "Ti": "6 O (3 at 1.94 and 3 at 1.97 Å) [TiO₆ octahedron]", "O1": "2 Ti at 1.97 Å (180° apart) and 4 Sr (2 at 2.76 and 2 at 2.81 Å)", "O2": "1 Ti at 1.94 Å, 1 Hf at 2.05 Å (Ti–O–Hf 180°) and 4 Sr (1 at 2.80, 2 at 2.81 and 1 at 2.88 Å)"}, "shortest_distances_of_other_pairs_Å": {"Sr–Ti": 3.36, "Sr–Hf": 3.45, "Sr–Sr": 3.94, "Ti–Ti": 3.94, "Hf–Ti": 3.99}, "lowest_mixture_of_other_formulas": [{"formula": "SrTiO3", "space_group": "I4/mcm", "share_of_atoms": 0.667, "formation_energy_eV_per_atom": -3.454, "structure_is_from": "the Materials Project"}, {"formula": "SrHfO3", "space_group": "Pnma", "share_of_atoms": 0.333, "formation_energy_eV_per_atom": -3.652, "structure_is_from": "the Materials Project"}], "energy_above_that_mixture_meV_per_atom": 18}, "structure": {"cell": {"a": 5.619, "c": 6.899}, "sites": [["Sr", "1a", 0, 0, 0], ["Sr", "2d", "1/3", "2/3", 0.3245], ["Hf", "1b", 0, 0, 0.5], ["Ti", "2d", "1/3", "2/3", 0.8375], ["O", "3e", 0.5, 0, 0], ["O", "6i", 0.171, 0.829, 0.674]], "relaxed_in": "r²SCAN", "before_relaxation": {"source": "a calculated one from the Alexandria database", "space_group": "P-3m1", "cell": {"a": 5.665, "c": 6.955}, "sites": [["Sr", "1a", 0, 0, 0], ["Sr", "2d", "1/3", "2/3", 0.3238], ["Hf", "1b", 0, 0, 0.5], ["Ti", "2d", "1/3", "2/3", 0.8369], ["O", "3e", 0.5, 0, 0], ["O", "6i", 0.1706, 0.8294, 0.6734]]}}, "notes_on_the_results": {"notes": ["Through its 12 O, Sr1 shares faces with 6 Sr, 2 Hf and 6 Ti, and corners with 12 Sr. Through its 12 O, Sr2 shares faces with 6 Sr, 3 Hf and 5 Ti, and corners with 12 Sr. Through its 6 O, Hf shares faces with 8 Sr, and corners with 6 Ti. Through its 6 O, Ti shares faces with 8 Sr, and corners with 3 Hf and 3 Ti (Ti–O–Ti 180°).", "No moments survive from a start with parallel spins.", "The band gap is indirect, from A to Γ. The least direct gap lies at a point near k = (0.02, 0.11, 0.19). Here k is in the reciprocal axes of the conventional cell."]}, "run_times": {"relaxation_and_ground_state": ["The learned potential PET-MAD, first guess at the structure, which DFT may not use (15 atoms): 13 s on 4 vCPUs (AMD EPYC).", "r²SCAN single point, 3 runs (15 atoms): from 9 s (36 k-points) to 18 s (288 k-points) on 4 vCPUs (AMD EPYC), summing to 43 s.", "r²SCAN relaxation (15 atoms, 4×4×4 k-mesh, 4 steps): 15 s on 4 vCPUs (AMD EPYC).", "r²SCAN single point with band energies, 4 runs (15 atoms, 4×4×4 k-mesh): from 7 s (bands at 7 k-points) to 11 s (bands at 19 k-points) on 4 vCPUs (AMD EPYC), summing to 39 s.", "r²SCAN+SOC single point with band energies (15 atoms, 36 k-points, bands at 9 k-points): 10 s on 16 vCPUs (AMD EPYC).", "Together these used 10 vCPU-minutes."]}}